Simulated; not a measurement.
{"formula": "HgAuF5", "space_group": "P-1", "property": "Mössbauer parameters", "of": {"nucleus": "197Au"}, "method": {"name": "r²SCAN+rVV10", "program": "dft", "known_error": "Those of linear gold(I) were 11 to 38% too small, and those of square-planar gold(III) up to 1.9 mm/s off, most of all where the measured one is near zero."}, "notes": ["Spin–orbit coupling is left out, which can move the gradients at and beside Hg and Au. In our tests it moved some heavy elements' by next to nothing, and Bi's in Bi₂Se₃ by over half.", "The remaining notes are on the crystal's structure and ground state.", "In our tests on compounds of Rh, Ir, Pd, Pt or Au with oxygen or a halogen, the gap in r²SCAN+rVV10 was typically 30 to 50% narrower than HSE06's, which may itself be too wide."], "structure": {"cell": {"a": 4.267, "b": 4.87, "c": 4.632, "alpha": 79.86, "beta": 90.88, "gamma": 96.11}, "sites": [["Hg", "1a", 0, 0, 0], ["Au", "1h", 0.5, 0.5, 0.5], ["F", "1d", 0.5, 0, 0], ["F", "2i", 0.2166, 0.5089, 0.8185], ["F", "2i", 0.237, 0.1637, 0.455]], "relaxed_in": "r²SCAN+rVV10", "starting_structure": "a calculated one, made by putting other elements into a structure from the Materials Project or the Crystallography Open Database and relaxing it with the learned potential PET-OMat"}, "values": {"sites": {"Au": {"isomer_shift_mm_per_s": null, "quadrupole_splitting_mm_per_s": -1.66, "Vzz_1e21_V_per_m2": -15.0, "asymmetry": 0.54, "Vzz_axis": "at 90° to its shortest bond (to F)"}}}, "ground_state": {"method": "r²SCAN+rVV10", "program": "dft", "energy_above_hull_meV_per_atom": 22, "magnetic_order": "none"}, "notes_on_the_results": {"notes": ["The parameters are for atoms at rest. Velocities are for the γ ray of 77.3 keV. The splitting has the sign of eQVzz, for the ground level's tabulated quadrupole moment Q of +547 mb (Stone, IAEA, INDC(NDS)-0833, 2021).", "At Au the isomer shift comes out as −0.23 mm/s.", "By Löwdin's projections in the DFT code, Au's d orbitals hold 8.82 electrons, and dxy + dx²−y² − (dxz + dyz)/2 − dz² is −0.89, with z along the axis of Vzz. These counts move charge from anions to cations, so they compare only between sites with like neighbours, and to about 0.03 electron. A positive imbalance makes Vzz more positive, but uneven p orbitals, which aren't counted, often outweigh it.", "The isomer shift is against a source in Pt, from the density at the nucleus by a straight line that is fitted to the measured shifts of 12 sites. It misses those by nearly a fifth of their range, so the shift isn't given as a value."]}, "run_times": {"this_property": ["r²SCAN+rVV10 single point with electric field gradients (7 atoms, 420 k-points): 31 s on 4 vCPUs (Intel Xeon).", "r²SCAN+rVV10 single point (7 atoms, 420 k-points): 9 s on 16 vCPUs (Intel Xeon).", "Together these used 4.5 vCPU-minutes."]}}